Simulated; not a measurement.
{"formula": "Bi2S3", "space_group": "C2/m", "property": "surface energy and band edges", "of": {"face": "(2 0 -1)", "termination": "S, with S at 0.15 Å and 2 Bi at 1.39 Å beneath it as cut"}, "method": {"name": "r²SCAN+rVV10 on a slab, with HSE06 for the band edges that are marked so", "program": "dft", "known_error": "In our tests on ten faces, ionisation energies were on average 0.4 eV off in HSE06 and 0.8 in r²SCAN, and up to 1.1 and 1.7 too low (MgO), and seven faces' affinities 0.3 and 0.4 eV off on average, and up to 0.9 and 1.2; the surface energy is untested."}, "notes": ["The cut breaks 7.3 Bi–S (2.77 to 3.01 Å) bonds per nm², for the two new faces together.", "The slab is bare and stoichiometric. A learned potential (PET-OMat) chose its cut and starting positions, from which r²SCAN+rVV10 relaxed it, with its middle held. A reconstruction may have been missed.", "The remaining notes are on the crystal's structure and ground state.", "The ground state's two gaps alone don't show whether spin–orbit coupling has inverted the bands.", "Without spin–orbit coupling, the gap in r²SCAN+rVV10 of a compound of Pb, Bi or Po can be far wider than the real one, as it is in PbTe and Bi₂Te₃.", "With spin–orbit coupling a gap in r²SCAN+rVV10 is usually too narrow, unless the bands are inverted, so it needn't be nearer the real one than the gap without."], "caution": "Some of these results are doubtful; see the notes after them.", "structure": {"cell": {"a": 17.387, "b": 4.026, "c": 11.217, "beta": 95.25}, "sites": [["Bi", "4i", 0.1507, 0, 0.467], ["Bi", "4i", 0.1637, 0, 0.0784], ["Bi", "4i", 0.4804, 0, 0.202], ["S", "2a", 0, 0, 0], ["S", "4i", 0.0321, 0, 0.6459], ["S", "4i", 0.2947, 0, 0.3913], ["S", "4i", 0.3234, 0, 0.0865], ["S", "4i", 0.3633, 0, 0.7447]], "relaxed_in": "r²SCAN+rVV10", "starting_structure": "a calculated one from the Alexandria database", "slab": {"atoms": 45, "thickness_A": 21.5, "surface_cell": {"a": 4.03, "b": 13.7, "gamma": 81.5}}}, "values": {"surface_energy_J_per_m2": 0.31, "ionisation_energy_eV": 6.04, "electron_affinity_eV": 5.15, "ionisation_energy_hse06_eV": 6.24, "electron_affinity_hse06_eV": 5.07, "gap_at_face_eV": 0.89, "tensile_surface_stress_averaged_over_directions_N_per_m": 0.5, "outer_atoms_move_out_from_slab_middle_A": {"S": 0.09}}, "ground_state": {"method": "r²SCAN+rVV10", "program": "dft", "energy_above_hull_meV_per_atom": 32, "magnetic_order": "none"}, "notes_on_the_results": {"notes": ["The values leave out spin–orbit coupling, which takes the crystal's gap from 0.89 to 0.39 eV, and can move both band edges. If it inverts the bands, the real face may have states that cross the gap.", "The remaining notes are on the crystal's structure and ground state.", "The crystal lies 32 meV per atom above another structure of this formula, a measured one (COD 9003474) in space group Pnma."]}, "run_times": {"this_property": ["The learned potential PET-OMat, first guess at the structure, which DFT may not use (15 atoms): 9 s on 4 vCPUs (AMD EPYC).", "The learned potential PET-OMat, screening and relaxations of candidate slabs, 3 runs (at most 128 atoms): from 46 s (1 face) to 6.3 min (15 faces) on 16 vCPUs (AMD EPYC), summing to 9.2 min.", "r²SCAN+rVV10 relaxation in a fixed cell, 9 runs (cell with vacuum): from 11 s (15 atoms, 8 k-points, 6 steps) to 49 s (45 atoms, 8 k-points, 7 steps) on 16 vCPUs (AMD EPYC), summing to 4.6 min.", "r²SCAN+rVV10 single point, 16 runs: from 11 s (15 atoms, 28 k-points, cell with vacuum) to 2.2 min (30 atoms, 98 k-points, cell with vacuum) on 16 vCPUs (AMD EPYC), summing to 6.9 min.", "r²SCAN+rVV10 single point, 6 runs: from 15 s (15 atoms, 30 k-points) to 33 s (30 atoms, 6 k-points, cell with vacuum) on 4 vCPUs (AMD EPYC), summing to 2.4 min.", "r²SCAN+rVV10 single point with band energies, 5 runs: from 8 s (15 atoms, 60 k-points, bands at 1 k-point) to 58 s (30 atoms, 28 k-points, bands at 35 k-points, cell with vacuum) on 16 vCPUs (AMD EPYC), summing to 3.4 min.", "r²SCAN+rVV10 single point with band energies (15 atoms, 25 k-points, bands at 1 k-point): 22 s on 4 vCPUs (AMD EPYC).", "HSE06 single point with band energies (15 atoms, 60 k-points, bands at 3 k-points): 34 s on 32 vCPUs (AMD EPYC).", "HSE06 single point, 3 runs (cell with vacuum): from 42 s (15 atoms, 8 k-points) to 57 s (30 atoms, 6 k-points) on 16 vCPUs (AMD EPYC), summing to 2.5 min.", "Together these used 7.6 vCPU-hours.", "These runs were for 6 cuts of its faces together."]}}